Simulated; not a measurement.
{"formula": "BaLa5Bi6", "space_group": "C2/m", "property": "electric field gradients and quadrupole couplings", "method": {"name": "r²SCAN+rVV10", "program": "dft", "known_error": "In our tests on 74 crystals, 83 quadrupole couplings of various elements lay typically 10% from the measured ones, and within 25% four times in five, though small ones can be far off."}, "notes": ["The gradients are for atoms at rest. Vzz is the tensor's principal value of largest size. A coupling is the size of eQVzz/h, for the isotope's tabulated quadrupole moment Q (Stone, IAEA, INDC(NDS)-0833, 2021, and for Bi arXiv:2503.19488). A site's number counts its element's sites in the structure's order. The gradients are calculated with harder PAW data than usual, which can change the gradients at elements other than Bi by about a tenth.", "Spin–orbit coupling is left out, which can move the gradients at and beside Bi. In our tests it moved some heavy elements' by next to nothing, and Bi's in Bi₂Se₃ by over half."], "caution": "Some of these results are doubtful; see the notes after them.", "values": {"sites": {"Ba": {"Vzz_1e21_V_per_m2": 0.32, "asymmetry": 0.39, "isotope": "137Ba", "quadrupole_coupling_size_MHz": 1.8, "highest_NQR_line_MHz": 0.922}, "La1": {"Vzz_1e21_V_per_m2": -4.06, "asymmetry": 0.18, "isotope": "139La", "quadrupole_coupling_size_MHz": 20.2, "highest_NQR_line_MHz": 4.32}, "La2": {"Vzz_1e21_V_per_m2": -0.39, "asymmetry": 0.03, "isotope": "139La", "quadrupole_coupling_size_MHz": 1.97, "highest_NQR_line_MHz": 0.421}, "La3": {"Vzz_1e21_V_per_m2": 2.24, "asymmetry": 0.05, "isotope": "139La", "quadrupole_coupling_size_MHz": 11.1, "highest_NQR_line_MHz": 2.39}, "Bi1": {"Vzz_1e21_V_per_m2": -4.53, "asymmetry": 0.67, "Vzz_axis": "along its bonds to Ba and La", "isotope": "209Bi", "quadrupole_coupling_size_MHz": 46.3, "highest_NQR_line_MHz": 7.43}, "Bi2": {"Vzz_1e21_V_per_m2": -4.22, "asymmetry": 0.39, "Vzz_axis": "along its bonds to Ba and La", "isotope": "209Bi", "quadrupole_coupling_size_MHz": 43.0, "highest_NQR_line_MHz": 7.08}}}, "structure": {"cell": {"a": 8.209, "b": 14.216, "c": 8.201, "beta": 109.54}, "sites": [["Ba", "2a", 0, 0, 0], ["La", "2d", 0, 0.5, 0.5], ["La", "4g", 0, 0.3322, 0], ["La", "4h", 0, 0.1631, 0.5], ["Bi", "4i", 0.2606, 0, 0.7454], ["Bi", "8j", 0.2412, 0.3274, 0.7427]], "relaxed_in": "r²SCAN+rVV10", "starting_structure": "a calculated one from the Alexandria database"}, "ground_state": {"method": "r²SCAN+rVV10", "program": "dft", "energy_above_hull_meV_per_atom": 47, "magnetic_order": "none"}, "notes_on_the_results": {"notes": ["At Bi1, a coarser mesh of k-points changes the gradient by 12%.", "At Bi2, a coarser mesh of k-points changes the gradient by 16%.", "By Löwdin's projections, Bi1's p orbital along the axis of Vzz holds 1.29 electrons, and the two across it 1.28 each on average; Bi2's p orbital along the axis of Vzz holds 1.28 electrons, and the two across it 1.28 each on average. These counts move charge from anions to cations, so they compare only between sites with like neighbours, and to about 0.03 electron. In our tests an imbalance of under 0.2 electron followed the gradient poorly.", "At Ba, La1, La2 and La3, a coarser mesh of k-points may change the gradient by up to a quarter, or by 0.04 × 10²¹ V/m² where it is small.", "The remaining notes are on the crystal's structure and ground state.", "Spin–orbit coupling takes the ground state's density of states at the Fermi level from 0.44 to 0.27 per eV per atom."]}, "run_times": {"this_property": ["r²SCAN+rVV10 single point with electric field gradients, 2 runs (12 atoms, 800 eV cutoff): 67 s (6×6×6 k-mesh) and 1.7 min (480 k-points) on 16 vCPUs (AMD EPYC).", "r²SCAN+rVV10 single point (12 atoms, 6×6×6 k-mesh): 36 s on 16 vCPUs (AMD EPYC).", "Together these used 55 vCPU-minutes."]}}